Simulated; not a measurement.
{"formula": "Sr3Ir2As4", "space_group": "C2/m", "property": "orbital make-up of the electronic states", "method": {"name": "r²SCAN, with Löwdin's projections of the states", "program": "our DFT code", "known_error": "In our tests on 61 crystals, our DFT code and VASP agreed within 0.05 eV on a centre and 1 point on a share nine times in ten, but another choice of orbitals often changes a share by 10 to 60% of itself, and typically moves a centre by 0.1 eV, or by 0.3 for an early metal's d and 0.7 for a metal's p."}, "notes": ["Our DFT code projects the states on free atoms' orbitals, made orthogonal by Löwdin's method, and our own script averages over energy, so counts and shares are approximate.", "A shell's centre is the mean energy of the middle 80% of its filled states, over all its element's atoms, and its marks are the means around their 10% and 90% points. Its count includes its share of the bonds, so a formally empty shell has one too.", "Energies are from the Fermi level, and states are counted down to −12 eV, or −17 for As 4s and As 4p. A shell may have gaps between its marks, so its centre is a mean and needn't be a level. Weight in a distant band can pull a mark far out, and the centre too.", "Densities of states are of both spins, and are converged to about 5%, except beside narrow peaks and in dips. Those at the Fermi level are averaged over about 0.1 eV, so beside a steep edge they take in its tail.", "The rest of the states lies in shells that aren't named, such as most elements' outer s, or in no orbital, as between the atoms. Most metals' empty p shells aren't projected on, so their neighbours' counts and shares take in part of that weight.", "The empty d shell of Sr is projected on for the shares, and not for the counts.", "The d shell of Sr is wide enough to take in part of the neighbours' states, so its weight at the Fermi level can be too high.", "These states are calculated without spin–orbit coupling, which would split Ir 5d."], "structure": {"cell": {"a": 12.092, "b": 4.351, "c": 8.888, "beta": 113.95}, "sites": [["Sr", "2a", 0, 0, 0], ["Sr", "4i", 0.3802, 0, 0.2897], ["Ir", "4i", 0.3052, 0, 0.6224], ["As", "4i", 0.1071, 0, 0.3933], ["As", "4i", 0.2996, 0, 0.8977]], "relaxed_in": "r²SCAN", "starting_structure": "a calculated one from the Alexandria database"}, "values": {"filled_shells": {"Ir 5d": {"electrons_per_atom": 8.0, "centre_eV": -3.33, "lower_mark_eV": -5.5, "upper_mark_eV": -1.1}, "As 4s": {"electrons_per_atom": 1.7, "centre_eV": -11.26, "lower_mark_eV": -12.6, "upper_mark_eV": -6.9}, "As 4p": {"electrons_per_atom": 4.0, "centre_eV": -3.24, "lower_mark_eV": -5.7, "upper_mark_eV": -0.8}}, "states_at_the_fermi_level_per_eV_per_atom": 0.38, "mean_states_per_eV_per_atom_in_ranges_from_the_fermi_level": {"−1.5 to 0 eV": 0.5, "−0.3 to 0 eV": 0.35, "0 to 0.3 eV": 0.47, "0 to 1.5 eV": 0.52}, "shares_at_the_fermi_level_percent": {"As 4p": 42, "Ir 5d": 32, "Sr 4d": 18, "As 4s": 2, "the rest": 6}, "states_at_the_fermi_level_per_eV_per_atom_of_its_element": {"Sr 4d": 0.2, "Ir 5d": 0.55, "As 4s": 0.018, "As 4p": 0.37}}, "ground_state": {"method": "r²SCAN", "program": "our DFT code", "energy_above_hull_meV_per_atom": 85, "magnetic_order": "none"}, "notes_on_the_results": {"notes": ["Within 1.5 eV of the Fermi level the density of states, per eV and atom and averaged over about 0.1 eV, is highest (0.65) at +0.85 eV. Within 1.5 eV of the Fermi level it is lowest (0.31) at the upper end of that range."]}, "run_times": {"this_property": ["Our DFT code, r²SCAN single point with density of states, 2 runs (9 atoms, 9×9×9 k-mesh, 17×17×17 k-mesh for the density of states): 86 s to 1.8 min each on 16 vCPUs (AMD EPYC).", "Of these, the runs added for the analysis of the shells (methods run: r²SCAN) used 23 vCPU-minutes.", "Of these, the runs added for the analysis of the Fermi level (methods run: r²SCAN) used 29 vCPU-minutes.", "A calculation may also rest on runs that weren't added for it."]}}